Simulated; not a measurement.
{"formula": "TlVSbI6", "space_group": "P312", "property": "electric field gradients and quadrupole couplings", "method": {"name": "r²SCAN+U+rVV10 (U = 1 eV on V)", "program": "dft", "known_error": "In our tests on 74 crystals, none a known magnet or with a U, 83 quadrupole couplings lay typically 10% from the measured ones, but small ones can be far off, and in four salts with nearly degenerate d orbitals Fe's Mössbauer splittings were mostly 1.6 to 3 times too large."}, "notes": ["The gradients are for atoms at rest. Vzz is the tensor's principal value of largest size. A coupling is the size of eQVzz/h, for the isotope's tabulated quadrupole moment Q (Stone, IAEA, INDC(NDS)-0833, 2021).", "Spin–orbit coupling is left out, which can move the gradients at and beside Tl, Sb and I. In our tests it moved some heavy elements' by next to nothing, and Bi's in Bi₂Se₃ by over half.", "We haven't compared a gradient at Tl with measurement, so the known error doesn't cover it.", "The gradients are those of the magnetic state, whose order, uneven filling of the orbitals or slight distortion can give a site a gradient or an asymmetry that the structure's symmetry forbids. Where it makes a site's atoms differ, the largest is given. An NQR line leaves out the hyperfine field of that order, which would split it.", "The remaining notes are on the crystal's structure and ground state.", "In our tests on five chlorides and bromides, the gap in r²SCAN with a U was up to 1.5 eV too narrow.", "With spin–orbit coupling a gap in r²SCAN+U+rVV10 is usually too narrow, so it needn't be nearer the real one than the gap without.", "r²SCAN+U+rVV10 can choose the wrong magnetic order, or give one to a crystal that really has none."], "caution": "Some of these results are doubtful; see the notes after them.", "values": {"sites": {"Tl": {"Vzz_1e21_V_per_m2": -2.29, "asymmetry": 0.01}, "V": {"Vzz_1e21_V_per_m2": 0.128, "asymmetry": 0.0, "isotope": "51V", "quadrupole_coupling_size_MHz": 0.161, "highest_NQR_line_MHz": 0.035}, "Sb": {"Vzz_1e21_V_per_m2": 1.13, "asymmetry": 0.14, "isotope": "121Sb", "quadrupole_coupling_size_MHz": 14.8, "highest_NQR_line_MHz": 4.44}, "I": {"Vzz_1e21_V_per_m2": -33.4, "asymmetry": 0.88, "Vzz_axis": "at 85° to its shortest bond (to V)", "isotope": "127I", "quadrupole_coupling_size_MHz": 556, "highest_NQR_line_MHz": 150}}}, "structure": {"cell": {"a": 7.562, "c": 7.386}, "sites": [["Tl", "1a", 0, 0, 0], ["V", "1d", "1/3", "2/3", 0.5], ["Sb", "1f", "2/3", "1/3", 0.5], ["I", "6l", 0.0159, 0.374, 0.7301]], "relaxed_in": "r²SCAN+U+rVV10 (U = 1 eV on V)", "starting_structure": "a calculated one from the Alexandria database"}, "ground_state": {"method": "r²SCAN+U+rVV10", "program": "dft", "energy_above_hull_meV_per_atom": 48, "magnetic_order": "antiferromagnetic"}, "notes_on_the_results": {"notes": ["By Löwdin's projections, I's p orbital along the axis of Vzz holds 1.93 electrons, and the two across it 1.68 each on average. These counts move charge from anions to cations, so they compare only between sites with like neighbours, and to about 0.03 electron. In our tests such counts followed large changes of a gradient, but not always those of about 10%.", "Where the asymmetry is near 1, Vzz's sign and axis say little.", "The remaining notes are on the crystal's structure and ground state.", "The spins lie 7.4 Å or more apart and hardly couple, so they would be paramagnetic at all but the lowest temperatures.", "The ground state's band edges weren't searched for again with spin–orbit coupling, so its gap with that may be too wide."]}, "run_times": {"this_property": ["r²SCAN+U+rVV10 single point with electric field gradients (18 atoms, 96 k-points, spin-polarised): 98 s on 16 vCPUs (Intel Xeon).", "r²SCAN+U+rVV10 single point (18 atoms, 96 k-points, spin-polarised): 2.0 min on 16 vCPUs (Intel Xeon).", "Together these used 58 vCPU-minutes."]}}